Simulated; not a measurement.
{"formula": "Zn2TeO5", "space_group": "C2/c", "property": "infrared spectrum", "method": {"name": "r²SCAN, from the harmonic vibrations at Γ and the Born charges", "program": "dft", "known_error": "In our tests of r²SCAN on 200 measured infrared and Raman lines of 41 crystals, half of the frequencies were within 1.6% and nine in ten within 7%, soft ones worst, but no intensity was compared with a measurement."}, "notes": ["By symmetry, the optical modes are 10Ag + 11Bg, seen in Raman spectra alone; and 12Au + 12Bu, seen in infrared spectra alone.", "Only a few kinds of bond are examined in naming a mode's motion, so it may also stretch others.", "The lines are at their harmonic, transverse frequencies. Stability away from Γ wasn't calculated. Intensities are areas, averaged over directions and for a mole of the formula as it's written. A relative one has the largest as 100, and is null where symmetry forbids the line. Brackets give the direction of the field that is absorbed. Only the main shares of the kinetic energy are given.", "The values leave out spin–orbit coupling.", "The remaining notes are on the crystal's structure and ground state.", "The gap of an oxide of Zn, Cd, In or tetravalent Sn in r²SCAN is often half the real one."], "caution": "Some of these results are doubtful; see the notes after them.", "values": {"infrared_active_lines": 24, "strongest_line_cm-1": 470, "its_intensity_km_per_mol": 769, "total_intensity_km_per_mol": 5130, "highest_polar_longitudinal_frequency_cm-1": 779, "lines": [{"frequency_cm-1": 89, "symmetry": "Ag", "relative_intensity": null, "raman_active": true, "kinetic_energy": "Zn 91%"}, {"frequency_cm-1": 97, "symmetry": "Bu (⊥ b)", "relative_intensity": 9, "raman_active": false, "kinetic_energy": "Zn 53%, Te 31%, O 16%"}, {"frequency_cm-1": 105, "symmetry": "Bg", "relative_intensity": null, "raman_active": true, "kinetic_energy": "Zn 94%"}, {"frequency_cm-1": 121, "symmetry": "Bu (⊥ b)", "relative_intensity": 9, "raman_active": false, "kinetic_energy": "Zn 66%, Te 25%"}, {"frequency_cm-1": 125, "symmetry": "Au (∥ b)", "relative_intensity": 3, "raman_active": false, "kinetic_energy": "Te 46%, Zn 32%, O 22%"}, {"frequency_cm-1": 134, "symmetry": "Au (∥ b)", "relative_intensity": 4, "raman_active": false, "kinetic_energy": "Zn 89%"}, {"frequency_cm-1": 138, "symmetry": "Ag", "relative_intensity": null, "raman_active": true, "kinetic_energy": "Zn 87%"}, {"frequency_cm-1": 139, "symmetry": "Bg", "relative_intensity": null, "raman_active": true, "kinetic_energy": "O 84%, Zn 16%"}, {"frequency_cm-1": 168, "symmetry": "Au (∥ b)", "relative_intensity": 17, "raman_active": false, "kinetic_energy": "Zn 52%, O 42%"}, {"frequency_cm-1": 183, "symmetry": "Bg", "relative_intensity": null, "raman_active": true, "kinetic_energy": "Zn 97%"}, {"frequency_cm-1": 187, "symmetry": "Ag", "relative_intensity": null, "raman_active": true, "kinetic_energy": "Zn 86%"}, {"frequency_cm-1": 190, "symmetry": "Bu (⊥ b)", "relative_intensity": 27, "raman_active": false, "kinetic_energy": "Te 43%, Zn 38%, O 19%"}, {"frequency_cm-1": 230, "symmetry": "Bu (⊥ b)", "relative_intensity": 14, "raman_active": false, "kinetic_energy": "O 48%, Te 32%, Zn 20%"}, {"frequency_cm-1": 232, "symmetry": "Au (∥ b)", "relative_intensity": 5, "raman_active": false, "kinetic_energy": "O 63%, Te 21%, Zn 15%"}, {"frequency_cm-1": 239, "symmetry": "Bg", "relative_intensity": null, "raman_active": true, "kinetic_energy": "Zn 76%, O 24%"}, {"frequency_cm-1": 247, "symmetry": "Bu (⊥ b)", "relative_intensity": 81, "raman_active": false, "kinetic_energy": "O 78%"}, {"frequency_cm-1": 259, "symmetry": "Au (∥ b)", "relative_intensity": 16, "raman_active": false, "kinetic_energy": "Zn 53%, Te 28%, O 19%"}, {"frequency_cm-1": 274, "symmetry": "Au (∥ b)", "relative_intensity": 3, "raman_active": false, "kinetic_energy": "Te 62%, O 38%"}, {"frequency_cm-1": 286, "symmetry": "Ag", "relative_intensity": null, "raman_active": true, "kinetic_energy": "O 91%"}, {"frequency_cm-1": 286, "symmetry": "Bg", "relative_intensity": null, "raman_active": true, "kinetic_energy": "O 95%"}, {"frequency_cm-1": 292, "symmetry": "Bu (⊥ b)", "relative_intensity": 10, "raman_active": false, "kinetic_energy": "O 64%, Zn 24%"}, {"frequency_cm-1": 318, "symmetry": "Ag", "relative_intensity": null, "raman_active": true, "kinetic_energy": "O 81%, Zn 19%"}, {"frequency_cm-1": 343, "symmetry": "Bg", "relative_intensity": null, "raman_active": true, "kinetic_energy": "O 94%", "motion": "stretches Zn–O"}, {"frequency_cm-1": 352, "symmetry": "Bu (⊥ b)", "relative_intensity": 47, "raman_active": false, "kinetic_energy": "O 86%", "motion": "stretches Zn–O"}, {"frequency_cm-1": 357, "symmetry": "Ag", "relative_intensity": null, "raman_active": true, "kinetic_energy": "O 99%", "motion": "stretches Zn–O"}, {"frequency_cm-1": 358, "symmetry": "Au (∥ b)", "relative_intensity": 6, "raman_active": false, "kinetic_energy": "O 58%, Te 31%"}, {"frequency_cm-1": 383, "symmetry": "Bu (⊥ b)", "relative_intensity": 52, "raman_active": false, "kinetic_energy": "O 66%, Te 29%"}, {"frequency_cm-1": 430, "symmetry": "Bg", "relative_intensity": null, "raman_active": true, "kinetic_energy": "O 98%", "motion": "stretches Zn–O"}, {"frequency_cm-1": 435, "symmetry": "Au (∥ b)", "relative_intensity": 2, "raman_active": false, "kinetic_energy": "O 88%", "motion": "stretches Zn–O"}, {"frequency_cm-1": 470, "symmetry": "Au (∥ b)", "relative_intensity": 100, "raman_active": false, "kinetic_energy": "O 74%, Te 26%", "motion": "stretches Zn–O"}, {"frequency_cm-1": 503, "symmetry": "Ag", "relative_intensity": null, "raman_active": true, "kinetic_energy": "O 99%", "motion": "stretches Zn–O"}, {"frequency_cm-1": 515, "symmetry": "Bu (⊥ b)", "relative_intensity": 47, "raman_active": false, "kinetic_energy": "O 86%", "motion": "stretches Zn–O"}, {"frequency_cm-1": 524, "symmetry": "Ag", "relative_intensity": null, "raman_active": true, "kinetic_energy": "O 95%", "motion": "stretches Zn–O"}, {"frequency_cm-1": 542, "symmetry": "Au (∥ b)", "relative_intensity": 32, "raman_active": false, "kinetic_energy": "O 89%", "motion": "stretches Zn–O"}, {"frequency_cm-1": 568, "symmetry": "Bg", "relative_intensity": null, "raman_active": true, "kinetic_energy": "O 98%", "motion": "stretches Zn–O"}, {"frequency_cm-1": 606, "symmetry": "Bg", "relative_intensity": null, "raman_active": true, "kinetic_energy": "O 99%", "motion": "stretches Te–O"}, {"frequency_cm-1": 606, "symmetry": "Bu (⊥ b)", "relative_intensity": 58, "raman_active": false, "kinetic_energy": "O 95%", "motion": "stretches Te–O"}, {"frequency_cm-1": 620, "symmetry": "Ag", "relative_intensity": null, "raman_active": true, "kinetic_energy": "O 99%", "motion": "stretches Te–O and Zn–O"}, {"frequency_cm-1": 630, "symmetry": "Bg", "relative_intensity": null, "raman_active": true, "kinetic_energy": "O 100%", "motion": "stretches Te–O"}, {"frequency_cm-1": 658, "symmetry": "Au (∥ b)", "relative_intensity": 23, "raman_active": false, "kinetic_energy": "O 90%", "motion": "stretches Te–O"}, {"frequency_cm-1": 669, "symmetry": "Bu (⊥ b)", "relative_intensity": 58, "raman_active": false, "kinetic_energy": "O 92%", "motion": "stretches Te–O"}, {"frequency_cm-1": 709, "symmetry": "Bu (⊥ b)", "relative_intensity": 37, "raman_active": false, "kinetic_energy": "O 93%", "motion": "stretches Te–O and Zn–O"}, {"frequency_cm-1": 728, "symmetry": "Ag", "relative_intensity": null, "raman_active": true, "kinetic_energy": "O 100%", "motion": "stretches Te–O and Zn–O"}, {"frequency_cm-1": 735, "symmetry": "Au (∥ b)", "relative_intensity": 7, "raman_active": false, "kinetic_energy": "O 90%", "motion": "stretches Te–O"}, {"frequency_cm-1": 743, "symmetry": "Bg", "relative_intensity": null, "raman_active": true, "kinetic_energy": "O 99%", "motion": "stretches Te–O"}]}, "structure": {"cell": {"a": 10.284, "b": 5.198, "c": 7.172, "beta": 111.28}, "sites": [["Zn", "8f", 0.1408, 0.4835, 0.2378], ["Te", "4a", 0, 0, 0], ["O", "4e", 0, 0.8287, 0.25], ["O", "8f", 0.0823, 0.3157, 0.4611], ["O", "8f", 0.178, 0.1466, 0.1374]], "relaxed_in": "r²SCAN", "starting_structure": "a calculated one from the Alexandria database"}, "ground_state": {"method": "r²SCAN", "program": "dft", "energy_above_hull_meV_per_atom": 20, "magnetic_order": "none"}, "notes_on_the_results": {"notes": ["The second strongest line, at 247 cm⁻¹, is 81% as strong as the strongest, so a small error could make them change places.", "The Born charges, as means over directions and each element's atoms, are 2.43 for Zn, 5.14 for Te and −2.00 for O. A line's dipole needn't follow from the mean Born charges, since their principal values run from −3.43 to −1.28 for O."]}, "run_times": {"this_property": ["r²SCAN DFPT Γ-point phonons, permittivity and Born charges with their ground state (16 atoms, 100 k-points, further k-points of its own for the field's response): 2.5 min on 4 vCPUs (AMD EPYC 9R45)."]}}